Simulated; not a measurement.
{"formula": "Rb2KAu3Bi2", "space_group": "R-3m", "property": "spin–orbit splittings at the band edges", "method": {"name": "r²SCAN with spin–orbit coupling", "program": "dft", "known_error": "In our tests on 11 semiconductors with no atom heavier than tellurium, r²SCAN's split-off energies were typically 5% under the measured ones (in Carrier and Wei, arXiv:cond-mat/0403409), while its gaps are usually too narrow, and its spin splittings have had only one test against measurement (Sakano et al., arXiv:1205.3005)."}, "notes": ["The bands, and so the gap, were made self-consistent with spin–orbit coupling, with no atom moved.", "The crystal has an inversion, which with time reversal keeps every level twofold, so no band's spins are split.", "Coordinates of k are in the reciprocal axes of the conventional cell.", "The remaining notes are on the crystal's structure and ground state.", "Without spin–orbit coupling, the gap in r²SCAN+rVV10 of a compound of Pb, Bi or Po can be far wider than the real one, as it is in PbTe and Bi₂Te₃.", "With spin–orbit coupling a gap in r²SCAN+rVV10 is usually too narrow, so it needn't be nearer the real one than the gap without."], "structure": {"cell": {"a": 6.372, "c": 22.131}, "sites": [["Rb", "6c", 0, 0, 0.4219], ["K", "3a", 0, 0, 0], ["Au", "9d", 0.5, 0, 0.5], ["Bi", "6c", 0, 0, 0.2598]], "relaxed_in": "r²SCAN+rVV10", "starting_structure": "a calculated one from the Open Quantum Materials Database"}, "values": {"r²SCAN_gap_without_the_coupling_eV": 1.16, "r²SCAN_gap_with_the_coupling_eV": 0.97, "valence_top_at": "near k = (0.17, 0.42, 1)", "conduction_bottom_at": "zone-boundary point k = (0, 0, 1.5)", "valence_spin_splitting_meV": 0, "valence_spin_splitting_coefficient_α_eV_Å": 0, "conduction_spin_splitting_meV": 0, "conduction_spin_splitting_coefficient_α_eV_Å": 0}, "ground_state": {"method": "r²SCAN+rVV10", "program": "dft", "energy_above_hull_meV_per_atom": 25, "magnetic_order": "none"}, "notes_on_the_results": {"notes": ["Without the coupling, neither edge is a threefold level that lies clear of the other bands, so no split-off energy is given."]}, "run_times": {"this_property": ["r²SCAN single point, 2 runs (8 atoms): 6 s (36 k-points) and 25 s (196 k-points) on 4 vCPUs (Intel Xeon).", "r²SCAN single point with band energies, 2 runs (8 atoms, 36 k-points): 14 s (bands at 35 k-points) and 22 s (bands at 49 k-points) on 4 vCPUs (Intel Xeon).", "r²SCAN+SOC single point with band energies (8 atoms, 36 k-points, with a search for the band edges over many further k-points): 12 s on 16 vCPUs (Intel Xeon).", "Together these used 7.7 vCPU-minutes."]}}